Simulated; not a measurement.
{"formula": "Ag3In", "space_group": "C2/m", "property": "Bader charges", "method": {"name": "r²SCAN, with Bader's analysis of the density", "program": "our DFT code", "known_error": "In our tests on over 100 crystals, our DFT code's and VASP's mean charges of an element differed by 0.01 e in the median, and by about 0.3 e at most, in perchlorates, where our DFT code's match a calculation with all the electrons."}, "notes": ["A Bader charge is not an oxidation state: in a salt it's usually smaller, and in an alloy it also counts how the atoms share the space.", "Our own script averages the atoms' charges, and gives any maximum of the density on a bond between two like atoms of a non-metal or metalloid to those atoms.", "Electrons between the atoms, as in an electride, count as an atom's unless the density has a maximum there."], "caution": "The crystal's structure or ground state is in some doubt; see the notes after the results.", "values": {"mean_charges_e": {"Ag": -0.12, "In": 0.36}, "mean_basin_volumes_Å3": {"Ag": 18.3, "In": 18.7}}, "structure": {"cell": {"a": 9.812, "b": 3.068, "c": 5.018, "beta": 102.37}, "sites": [["Ag", "2a", 0, 0, 0], ["Ag", "4i", 0.2512, 0, 0.7535], ["In", "2d", 0, 0.5, 0.5]], "relaxed_in": "r²SCAN", "starting_structure": "a calculated one from the Alexandria database"}, "ground_state": {"method": "r²SCAN", "program": "our DFT code", "energy_above_hull_meV_per_atom": 25, "magnetic_order": "none"}, "notes_on_the_results": {"notes": ["The remaining notes are on the crystal's structure and ground state.", "The crystal lies 25 meV per atom above another structure of this formula, one built by analogy with a form of Au₃In, in space group Pmmn.", "Another structure of this formula, a measured one (COD 1510013) in space group Pm-3m, lies 12 meV per atom below the crystal."]}, "run_times": {"this_property": ["Our DFT code, r²SCAN single point with Bader charges (4 atoms, 3,234 k-points): 21 s on 16 vCPUs (Intel Xeon)."]}}